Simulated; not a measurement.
{"material": "amorphous SiO₂/largely crystalline HfO₂ with an oxide layer of 50% Nd and 50% U, at 3.6×10¹⁴ cations/cm²", "family": "thinner and thicker dipole layers between amorphous silica and largely crystalline hafnia", "design": {"dopant": "U", "codopant": "Nd", "share": 50, "cations": 4}, "added_cations_1e14_per_cm2": {"Nd": 1.81, "U": 1.81}, "method": "Learned potentials made this structure. NEP89 quenched the two films, and PET-MAD relaxed them, and then, with every mass set to 25 u, melted the middle of the stack at 5000 K, held it at 3200 K for 4.5 ps, cooled it to 1400 K in 9 ps and then to 100 K, and relaxed it. r²SCAN in our DFT code at 500 eV (PAW, Γ point, dipole correction) then relaxed it for up to 12 steps, towards 0.12 eV/Å. Atoms tagged 0 stayed where the potentials put them, and those tagged 2 moved as one body. The undoped stacks' and crystalline oxides' values were calculated beforehand in our DFT code, with the same PAW files. A threshold shift is the vacuum step of a blank, which is the same stack with a layer of HfO₂, less this stack's. The learned potential is poor for open 4f shells, so it melted La in place of Nd, and only the DFT relaxation tells the two apart. There Nd is trivalent, with its 4f electrons held in the core, so their levels are left out of the gap. The blank's layer has as many cations as this one. What HSE06 adds to the blank is taken from a blank with eight. No cell was tested for whether bonds still join the silica to the hafnia.", "check_against_measurements": "At this dose the method failed its check. With La, Al and Y, mean shifts from the blank were 0.165 V off, where predicting no shift gives 0.166, though the three came out in the measured order. From the stack with no layer, which wasn't the check's zero, they were 0.05 V off. The measured values were interpolated or scaled from other doses, and the other elements and quantities are unchecked at this one. No measured shift was compared for Nd. No measured shift was compared for U.", "limits": "There is no silicon channel, gate metal or fixed charge, and the layer was put at the interface by hand. The potentials have no explicit long-range electrostatics. PET-MAD's energies favour large dipoles more than r²SCAN's do, so it probably exaggerates differences between layers. The slab's free faces can set its gap. The melt's height is fixed by an assumed volume for each oxide, which the added thickness mostly repeats.", "note": "This is one small glass. Its step scatters from glass to glass by 0.6 to 1.2 V, depending on the layer, so only the mean of many is a prediction. A state's shares are as our DFT code divides it among the atoms, and another division would give other shares.", "caution": "Some of these results are doubtful; see the notes after them.", "zero_of_the_shifts": "The blank only adds HfO₂ to HfO₂, which should shift nothing, yet its vacuum step lies 0.21 ± 0.05 V from that of the stack with no layer, for an unknown cause. So the zero of these shifts is unsure by about that much, and those from the blank were mostly more negative than the measured ones.", "threshold_shift_of_all_cells_V": {"mean": -0.228, "standard_error": 0.063, "cells": 125, "mean_from_the_stack_with_no_layer": -0.016}, "r2SCAN": {"vacuum_step_hafnia_less_silica_eV": -1.245, "slab_gap_eV": 1.797, "highest_filled_state_shares": {"O": 0.95, "Si": 0.0, "Hf": 0.05, "U": 0.0, "Nd": 0.0}, "lowest_empty_state_shares": {"O": 0.09, "Si": 0.0, "Hf": 0.0, "U": 0.91, "Nd": 0.0}, "threshold_shift_V": -0.461, "largest_force_left_eV_per_angstrom": 0.08, "dopants": {"Nd": {"effective_coordination_number": 5.42, "oxygen_bond_angstrom": 2.359, "share_of_its_oxygens_on_Si": 0.17, "share_of_its_oxygens_on_Hf": 0.92}, "U": {"effective_coordination_number": 4.38, "oxygen_bond_angstrom": 1.996, "share_of_its_oxygens_on_Si": 0.3, "share_of_its_oxygens_on_Hf": 0.5}}, "Si_O_Si_bridges": 43, "oxygens_on_one_Si": 10, "O_O_bonds": 0}, "structure_from_the_learned_potentials": {"cell_angstrom": [10.5, 10.5, 29.0], "elements": "O O O O O Si Si O Si Si Si Si O O O O O O Si O O O Si O Si Si O Si Si O O O O O O Si O O O O Si O O O O Si Si Si O O O Si Si Si O O O O O O O Si O O O Si O O Si Si O O Hf Hf O Hf Hf O Hf O O O O O Hf O O O O Hf O O Hf Hf Hf Hf Hf O Hf O O Hf Hf O O O O O O O O Hf O O Hf O Hf O O O O O Hf O O Hf O O O O O Hf O O O O Hf O Hf O O O Hf O O U O O O Nd O O Nd U O O O", "tags": "1110001010101101001111000100110001011100111010110101001111011100011100002121211222111211111221211111222121112222222222212111111221222111211212221111111111111", "positions_angstrom": [[7.516, 0.673, 10.388], [1.375, 7.848, 10.169], [1.104, 8.517, 13.965], [3.056, 2.138, 5.618], [9.836, 2.84, 7.911], [6.588, 8.017, 8.868], [8.542, 7.657, 11.016], [6.633, 6.939, 7.664], [2.859, 8.244, 9.683], [5.746, 5.693, 7.176], [5.441, 3.618, 11.701], [9.728, 3.36, 6.357], [9.121, 9.172, 10.787], [3.603, 9.249, 13.342], [7.892, 8.933, 8.713], [1.577, 0.266, 12.463], [4.562, 0.267, 6.786], [6.863, 2.815, 7.851], [6.666, 6.383, 12.679], [1.807, 2.825, 11.79], [6.077, 2.227, 12.296], [7.043, 7.343, 10.285], [1.737, 2.535, 6.452], [1.404, 1.349, 7.528], [3.181, 6.99, 7.031], [0.736, 6.353, 10.263], [0.522, 5.616, 8.86], [4.098, 9.515, 7.652], [8.946, 1.532, 13.766], [6.236, 8.656, 15.158], [2.936, 9.624, 8.804], [5.341, 8.984, 8.541], [10.031, 4.957, 6.482], [8.325, 2.918, 14.373], [1.696, 6.51, 6.63], [0.842, 1.534, 11.72], [3.874, 8.358, 10.903], [5.761, 5.89, 16.354], [3.284, 7.019, 8.666], [5.412, 4.876, 8.537], [7.342, 9.095, 16.237], [0.504, 1.432, 10.096], [6.35, 4.978, 11.845], [1.871, 3.975, 7.22], [3.801, 6.559, 14.785], [6.883, 3.196, 6.256], [2.306, 4.3, 12.163], [2.082, 9.788, 13.725], [3.531, 8.483, 6.529], [3.899, 6.728, 17.809], [0.426, 2.668, 5.496], [4.678, 8.796, 12.233], [5.512, 3.273, 8.651], [0.095, 1.511, 8.484], [9.724, 6.577, 10.781], [8.044, 7.266, 12.496], [1.735, 5.398, 11.111], [1.885, 4.848, 13.609], [6.562, 4.777, 6.127], [5.69, 10.034, 11.909], [7.82, 0.572, 13.071], [8.53, 10.147, 9.568], [9.449, 0.382, 8.386], [4.343, 6.039, 6.451], [8.344, 2.953, 5.648], [6.751, 0.77, 11.881], [5.303, 3.034, 10.196], [5.434, 7.425, 12.67], [0.892, 5.282, 7.322], [4.426, 1.811, 6.409], [4.299, 2.592, 7.832], [5.72, 2.302, 5.561], [7.392, 1.708, 23.074], [9.356, 5.494, 18.273], [2.139, 0.565, 23.493], [0.399, 8.285, 19.283], [3.891, 1.715, 23.074], [5.529, 6.912, 19.753], [9.574, 0.303, 16.908], [2.136, 5.818, 23.501], [0.388, 2.968, 21.495], [9.139, 8.258, 23.443], [9.317, 6.897, 19.716], [0.681, 1.53, 17.02], [3.929, 2.684, 19.22], [5.643, 0.564, 23.497], [7.059, 5.82, 14.134], [2.354, 4.055, 19.829], [5.566, 3.666, 14.866], [7.41, 2.773, 19.317], [8.751, 1.533, 18.443], [0.386, 5.494, 21.687], [3.886, 6.968, 23.071], [2.335, 0.413, 17.118], [9.139, 9.626, 21.964], [5.547, 5.437, 18.367], [5.595, 0.055, 18.031], [5.654, 4.061, 19.856], [7.46, 7.854, 19.468], [9.063, 9.349, 19.716], [9.136, 5.816, 23.504], [0.388, 1.711, 23.074], [5.64, 9.629, 21.968], [8.932, 5.288, 16.162], [5.638, 5.82, 23.5], [2.168, 9.353, 19.863], [0.643, 9.614, 17.659], [3.975, 9.232, 17.479], [7.391, 0.243, 21.676], [5.638, 3.007, 23.448], [9.139, 3.003, 23.456], [2.138, 9.632, 21.965], [2.135, 8.259, 23.437], [0.388, 8.22, 21.484], [7.389, 6.965, 23.073], [0.388, 0.246, 21.678], [9.138, 4.375, 21.982], [7.398, 2.966, 21.495], [5.635, 8.261, 23.443], [2.073, 6.893, 19.567], [3.889, 8.22, 21.485], [0.444, 4.284, 18.056], [2.105, 5.388, 18.237], [2.453, 1.39, 19.082], [7.44, 6.153, 18.328], [4.791, 7.641, 16.117], [0.314, 6.883, 17.676], [7.393, 8.215, 21.487], [3.888, 5.493, 21.688], [3.863, 4.172, 17.773], [3.892, 0.246, 21.681], [5.638, 4.381, 21.979], [2.14, 3.006, 23.448], [8.908, 8.77, 16.182], [8.955, 4.075, 19.786], [9.994, 1.859, 12.555], [0.387, 6.967, 23.07], [7.237, 0.186, 16.693], [3.782, 8.114, 19.402], [9.137, 0.56, 23.494], [5.547, 9.452, 19.781], [7.39, 5.492, 21.687], [2.136, 4.379, 21.977], [3.89, 2.968, 21.492], [3.966, 4.11, 12.262], [3.46, 4.611, 15.136], [9.582, 0.721, 14.992], [2.971, 2.906, 15.348], [2.314, 10.49, 15.177], [0.222, 6.969, 15.249], [5.778, 1.553, 19.37], [4.215, 1.328, 17.374], [0.4, 2.347, 19.27], [7.252, 4.343, 15.508], [1.912, 5.504, 16.163], [6.594, 8.506, 17.613], [6.947, 3.704, 17.583]]}, "structure_after_r2SCAN": {"cell_angstrom": [10.5, 10.5, 29.0], "elements": "O O O O O Si Si O Si Si Si Si O O O O O O Si O O O Si O Si Si O Si Si O O O O O O Si O O O O Si O O O O Si Si Si O O O Si Si Si O O O O O O O Si O O O Si O O Si Si O O Hf Hf O Hf Hf O Hf O O O O O Hf O O O O Hf O O Hf Hf Hf Hf Hf O Hf O O Hf Hf O O O O O O O O Hf O O Hf O Hf O O O O O Hf O O Hf O O O O O Hf O O O O Hf O Hf O O O Hf O O U O O O Nd O O Nd U O O O", "tags": "1110001010101101001111000100110001011100111010110101001111011100011100002121211222111211111221211111222121112222222222212111111221222111211212221111111111111", "positions_angstrom": [[7.52, 0.645, 10.393], [1.387, 7.825, 10.189], [1.077, 8.487, 14.0], [3.056, 2.138, 5.618], [9.836, 2.84, 7.911], [6.588, 8.017, 8.868], [8.554, 7.631, 11.016], [6.633, 6.939, 7.664], [2.86, 8.242, 9.684], [5.746, 5.693, 7.176], [5.472, 3.582, 11.687], [9.728, 3.36, 6.357], [9.13, 9.146, 10.783], [3.586, 9.183, 13.359], [7.892, 8.933, 8.713], [1.588, 0.199, 12.444], [4.562, 0.267, 6.786], [6.863, 2.815, 7.851], [6.656, 6.355, 12.646], [1.853, 2.751, 11.736], [6.108, 2.198, 12.285], [7.056, 7.328, 10.277], [1.737, 2.535, 6.452], [1.404, 1.349, 7.528], [3.181, 6.99, 7.031], [0.752, 6.329, 10.272], [0.522, 5.616, 8.86], [4.098, 9.515, 7.652], [8.962, 1.478, 13.766], [6.185, 8.598, 15.102], [2.936, 9.624, 8.804], [5.341, 8.984, 8.541], [10.031, 4.957, 6.482], [8.332, 2.879, 14.332], [1.696, 6.51, 6.63], [0.86, 1.476, 11.714], [3.882, 8.361, 10.893], [5.705, 5.793, 16.31], [3.284, 7.019, 8.666], [5.412, 4.876, 8.537], [7.29, 9.014, 16.19], [0.49, 1.4, 10.095], [6.374, 4.946, 11.808], [1.871, 3.975, 7.22], [3.762, 6.497, 14.745], [6.883, 3.196, 6.256], [2.34, 4.225, 12.111], [2.064, 9.736, 13.731], [3.531, 8.483, 6.529], [3.844, 6.639, 17.754], [0.426, 2.668, 5.496], [4.668, 8.774, 12.239], [5.512, 3.273, 8.651], [0.095, 1.511, 8.484], [9.742, 6.55, 10.801], [8.04, 7.232, 12.492], [1.755, 5.351, 11.092], [1.905, 4.721, 13.57], [6.562, 4.777, 6.127], [5.684, 10.011, 11.926], [7.843, 0.522, 13.057], [8.541, 10.134, 9.569], [9.449, 0.382, 8.386], [4.343, 6.039, 6.451], [8.344, 2.953, 5.648], [6.762, 0.733, 11.883], [5.317, 3.002, 10.187], [5.426, 7.392, 12.636], [0.892, 5.282, 7.322], [4.426, 1.811, 6.409], [4.299, 2.592, 7.832], [5.72, 2.302, 5.561], [7.327, 1.589, 23.021], [9.27, 5.386, 18.245], [2.074, 0.445, 23.44], [0.337, 8.167, 19.247], [3.826, 1.595, 23.02], [5.462, 6.804, 19.708], [9.537, 0.206, 16.93], [2.071, 5.699, 23.448], [0.323, 2.848, 21.442], [9.074, 8.138, 23.39], [9.249, 6.777, 19.69], [0.623, 1.41, 17.043], [3.867, 2.575, 19.164], [5.578, 0.445, 23.444], [6.995, 5.778, 14.111], [2.28, 3.948, 19.757], [5.571, 3.556, 14.857], [7.367, 2.654, 19.293], [8.748, 1.434, 18.469], [0.321, 5.374, 21.634], [3.821, 6.849, 23.018], [2.281, 0.297, 17.126], [9.074, 9.506, 21.912], [5.485, 5.348, 18.33], [5.535, -0.044, 17.983], [5.589, 3.948, 19.789], [7.397, 7.755, 19.422], [8.993, 9.235, 19.616], [9.071, 5.697, 23.451], [0.323, 1.592, 23.021], [5.575, 9.51, 21.915], [8.878, 5.262, 16.1], [5.573, 5.701, 23.448], [2.105, 9.245, 19.796], [0.605, 9.453, 17.567], [3.909, 9.145, 17.427], [7.326, 0.124, 21.623], [5.573, 2.887, 23.395], [9.075, 2.883, 23.404], [2.073, 9.512, 21.912], [2.07, 8.14, 23.384], [0.323, 8.1, 21.431], [7.324, 6.846, 23.02], [0.323, 0.127, 21.626], [9.073, 4.256, 21.929], [7.333, 2.846, 21.442], [5.57, 8.141, 23.39], [2.016, 6.781, 19.527], [3.824, 8.101, 21.432], [0.374, 4.202, 17.955], [2.038, 5.3, 18.186], [2.372, 1.303, 19.067], [7.372, 6.074, 18.28], [4.751, 7.569, 16.075], [0.237, 6.778, 17.669], [7.328, 8.095, 21.434], [3.823, 5.373, 21.635], [3.794, 4.085, 17.698], [3.827, 0.127, 21.628], [5.574, 4.261, 21.926], [2.076, 2.886, 23.396], [8.85, 8.655, 16.14], [8.913, 3.968, 19.745], [10.037, 1.817, 12.584], [0.322, 6.848, 23.018], [7.212, 0.093, 16.684], [3.72, 8.01, 19.355], [9.072, 0.44, 23.442], [5.485, 9.347, 19.72], [7.326, 5.373, 21.634], [2.071, 4.259, 21.924], [3.826, 2.849, 21.438], [3.997, 4.066, 12.245], [3.403, 4.559, 15.118], [9.533, 0.659, 15.018], [2.903, 2.863, 15.307], [2.29, 10.472, 15.167], [0.105, 7.028, 15.356], [5.741, 1.446, 19.308], [4.151, 1.246, 17.362], [0.361, 2.355, 19.201], [7.22, 4.282, 15.47], [1.838, 5.478, 16.106], [6.521, 8.404, 17.544], [6.973, 3.631, 17.549]]}, "notes_on_the_results": {"known_limit": "Where our DFT code holds a lanthanide's 4f shell in the core, it uses pslibrary's PAW files with an added f projector. That projector was set by agreement with VASP, so a repeat in VASP isn't wholly independent. "}, "run_times": ["melt and quench of 2 cells with the learned potential PET-MAD, 64 runs (157 atoms): 1,991 to 5,179 s each on 4 vCPUs (AMD EPYC, Intel Xeon).", "r²SCAN relaxation in our DFT code, 126 runs (157 atoms): 367 to 2,082 s each on 16 vCPUs (AMD EPYC, Intel Xeon).", "HSE06 single point in our DFT code, 4 runs (157 atoms): 545 to 947 s each on 16 vCPUs (AMD EPYC)."]}